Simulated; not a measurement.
{"formula": "KAuCl4", "space_group": "P2_1/c", "property": "Mössbauer parameters", "of": {"nucleus": "197Au"}, "method": {"name": "r²SCAN+rVV10", "program": "dft", "known_error": "Those of linear gold(I) were 11 to 38% too small, and those of square-planar gold(III) up to 1.9 mm/s off, most of all where the measured one is near zero."}, "notes": ["Spin–orbit coupling is left out, which can move the gradients at and beside Au. In our tests it moved some heavy elements' by next to nothing, and Bi's in Bi₂Se₃ by over half.", "Where the asymmetry is near 1, the signs and Vzz's axis say little.", "The remaining notes are on the crystal's structure and ground state.", "In our tests on compounds of Rh, Ir, Pd, Pt or Au with oxygen or a halogen, the gap in r²SCAN+rVV10 was typically 30 to 50% narrower than HSE06's, which may itself be too wide."], "structure": {"cell": {"a": 8.536, "b": 6.308, "c": 12.075, "beta": 96.06}, "sites": [["K", "4e", 0.2085, 0.0503, 0.6816], ["Au", "2a", 0, 0, 0], ["Au", "2b", 0.5, 0, 0], ["Cl", "4e", 0.0995, 0.5492, 0.6831], ["Cl", "4e", 0.1334, 0.7035, 0.9512], ["Cl", "4e", 0.3276, 0.2415, 0.4286], ["Cl", "4e", 0.492, 0.6589, 0.3281]], "relaxed_in": "r²SCAN+rVV10", "starting_structure": "a calculated one from the Materials Project"}, "values": {"sites": {"Au1": {"isomer_shift_mm_per_s": null, "quadrupole_splitting_mm_per_s": 0.16, "Vzz_1e21_V_per_m2": 1.32, "asymmetry": 0.89, "Vzz_axis": "at 76° to its shortest bond (to Cl)"}, "Au2": {"isomer_shift_mm_per_s": null, "quadrupole_splitting_mm_per_s": -0.2, "Vzz_1e21_V_per_m2": -1.73, "asymmetry": 0.81, "Vzz_axis": "at 15° to its shortest bond (to Cl)"}}}, "ground_state": {"method": "r²SCAN+rVV10", "program": "dft", "energy_above_hull_meV_per_atom": 0, "magnetic_order": "none"}, "notes_on_the_results": {"notes": ["The parameters are for atoms at rest. Velocities are for the γ ray of 77.3 keV. The splitting has the sign of eQVzz, for the ground level's tabulated quadrupole moment Q of +547 mb (Stone, IAEA, INDC(NDS)-0833, 2021). A site's number counts its element's sites in the structure's order.", "At Au1 the isomer shift comes out as +0.52 mm/s.", "At Au2 the isomer shift comes out as +0.59 mm/s.", "By Löwdin's projections in the DFT code, Au1's d orbitals hold 9.24 electrons, and dxy + dx²−y² − (dxz + dyz)/2 − dz² is +0.19, with z along the axis of Vzz; Au2's d orbitals hold 9.23 electrons, and dxy + dx²−y² − (dxz + dyz)/2 − dz² is +0.30, with z along the axis of Vzz. These counts move charge from anions to cations, so they compare only between sites with like neighbours, and to about 0.03 electron. A positive imbalance makes Vzz more positive, but uneven p orbitals, which aren't counted, often outweigh it.", "The isomer shift is against a source in Pt, from the density at the nucleus by a straight line that is fitted to the measured shifts of 12 sites. It misses those by nearly a fifth of their range, so the shift isn't given as a value.", "The remaining notes are on the crystal's structure and ground state.", "The crystal's relaxation began in space group Pc with 24 atoms in the primitive cell, and ended within 0.03 Å of the higher symmetry of space group P2_1/c."]}, "run_times": {"this_property": ["r²SCAN+rVV10 single point with electric field gradients (24 atoms, 60 k-points): 92 s on 4 vCPUs (Intel Xeon).", "r²SCAN+rVV10 single point (24 atoms, 60 k-points): 27 s on 16 vCPUs (AMD EPYC).", "Together these used 13 vCPU-minutes."]}}